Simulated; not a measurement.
{"formula": "LaIr2O6", "space_group": "P-31m", "property": "relaxed structure and formation energy", "method": {"name": "r²SCAN", "program": "Our DFT code, and our DFT code for spin–orbit coupling, in r²SCAN's locally collinear form", "known_error": "On oxides and halides in our tests, it missed measured formation enthalpies by 0.07 eV per atom and volumes by 1% on average. Its competing phases and elements may have used any of our builds. Put on one zero, their energies agreed within 0.13 meV per atom in nine of ten, but about one magnetic run in fifty ended in another state."}, "notes": ["A learned potential took the relaxation's first steps, and DFT finished it. No distortion of lower symmetry was looked for, except any that an order of spins or orbitals brings, so the crystal may be unstable against one.", "The values with spin–orbit coupling rest on a further run, with no atom moved and the spins started along c. All the others leave it out. In our tests on six compounds, our DFT code and VASP differed by 0.01 eV per atom on average in the coupling's effect on the formation energy.", "The hull is built from a list of measured and predicted phases of these elements, in the same method. Most of those were relaxed by a learned potential and then loosely by DFT, which in a few left the potential's cell as it was.", "In our tests the cohesive energies of 22 transition metals missed by 0.4 eV per atom on average, and a compound carries its elements' errors in proportion.", "The formation energy is relative to double hcp La, fcc Ir and O₂ molecules.", "Our list of phases has no other structure of this formula, so none was compared.", "Its gap is called direct or indirect in the zone of the magnetic cell, which is twice as large as the crystal's primitive cell and folds its bands.", "Its two gaps alone don't show whether spin–orbit coupling has inverted the bands.", "With spin–orbit coupling a gap in r²SCAN is usually too narrow, unless the bands are inverted, so it needn't be nearer the real one than the gap without.", "The magnetic orders were compared without spin–orbit coupling, which is strong on Ir, and can change which is lowest.", "r²SCAN can choose the wrong magnetic order, or give one to a crystal that really has none."], "caution": "Some of these results are doubtful; see the notes after them.", "structure": {"cell": {"a": 5.264, "c": 5.112}, "sites": [["La", "1a", 0, 0, 0], ["Ir", "2d", "1/3", "2/3", 0.5], ["O", "6k", 0.3663, 0, 0.2927]], "relaxed_in": "r²SCAN", "before_relaxation": {"source": "a calculated one from the Alexandria database", "space_group": "P-31m", "cell": {"a": 5.322, "c": 5.116}, "sites": [["La", "1a", 0, 0, 0], ["Ir", "2d", "1/3", "2/3", 0.5], ["O", "6k", 0.3658, 0, 0.2904]]}}, "values": {"formation_energy_eV_per_atom": -1.656, "energy_above_hull_meV_per_atom": 56, "cohesive_energy_eV_per_atom": 5.57, "band_gap_eV": 0.33, "gap_is_direct": false, "least_direct_gap_eV": 0.39, "density_g_per_cm3": 8.38, "volume_Å3_per_atom": 13.63, "magnetic_order": "antiferromagnetic", "kind_of_order_is_decided_in_this_method": true, "net_moment_μB_per_formula_unit": 0.0, "formation_energy_with_spin_orbit_eV_per_atom": -1.687, "band_gap_with_spin_orbit_eV": 0.12, "dimensions_of_bonding": 3, "is_polar": false, "nearest_neighbours_Å": {"Ir–O": 1.98, "La–O": 2.44}, "neighbours": {"La": "6 O at 2.44 Å [LaO₆ octahedron, angles 86 to 94°]", "Ir": "6 O at 1.98 Å [IrO₆ octahedron, angles 80 to 94°]", "O": "2 Ir at 1.98 Å (100° apart) and 1 La at 2.44 Å"}, "shortest_distances_of_other_pairs_Å": {"Ir–Ir": 3.04, "La–Ir": 3.97}, "lowest_mixture_of_other_formulas": [{"formula": "IrO2", "space_group": "P4_2/mnm", "share_of_atoms": 0.5, "formation_energy_eV_per_atom": -0.949, "structure_is_from": "the Materials Project"}, {"formula": "La2IrO6", "space_group": "P2_1/c", "share_of_atoms": 0.5, "formation_energy_eV_per_atom": -2.475, "structure_is_from": "Alexandria"}], "energy_above_that_mixture_meV_per_atom": 56}, "notes_on_the_results": {"notes": ["Through its 6 O, La shares corners with 12 Ir. Through its 6 O, Ir shares edges with 3 Ir, and corners with 6 La.", "The relaxed crystal is itself among the listed phases, one from Alexandria.", "Without a U, the gap in r²SCAN of a compound with moments on an open d shell can be several times too narrow.", "The two runs' gaps are 0.12 eV with the coupling and 0.33 eV without it. The run with the coupling was started afresh, and also from larger moments. The starts ended within 0.1 meV per atom of each other, and the first is given.", "With spin–orbit coupling, Ir's spin density can point many ways within each atom, and r²SCAN has no unique form for that. The run with it takes the locally collinear form, which follows the spin's direction at each point. The gap and Ir's spin can depend strongly on that choice, and on the code. The projected form, which is our DFT code's default and takes only the spin along one axis, tends to give narrower gaps, and the multicollinear form wider ones. None is known to be the most accurate. We haven't tested this form's energies or densities of states against another code."]}, "run_times": {"relaxation_and_ground_state": ["The learned potential PET-MAD, first guess at the structure, which DFT may not use (9 atoms): 11 s on 4 vCPUs (AMD EPYC).", "Our DFT code, r²SCAN single point, 7 runs (9 atoms): from 7 s (96 k-points, spin-polarised) to 12 s (384 k-points, spin-polarised, light settings) on 4 vCPUs, summing to 65 s.", "Our DFT code, r²SCAN single point, 9 runs (spin-polarised): from 4 s (18 atoms, 150 k-points, light settings) to 19 s (36 atoms, 84 k-points, light settings) on 16 vCPUs, summing to 1.7 min.", "Our DFT code, r²SCAN relaxation (9 atoms, 392 k-points, spin-polarised, 6 steps): 6 s on 16 vCPUs (AMD EPYC).", "Our DFT code, r²SCAN single point (9 atoms, 7×7×7 k-mesh, spin-polarised, light settings): 1.7 min on 4 vCPUs (AMD EPYC).", "Our DFT code, r²SCAN single point with band energies, 2 runs (18 atoms, 500 k-points, spin-polarised): 25 s (bands at 19 k-points) and 58 s (bands at 74 k-points) on 4 vCPUs.", "Our DFT code, r²SCAN single point with band energies (18 atoms, 500 k-points, bands at 21 k-points, spin-polarised): 3 s on one H100 GPU.", "Our DFT code, r²SCAN single point with band energies (18 atoms, 75 k-points, bands at 10 k-points, spin-polarised): 32 s on 4 vCPUs (Intel Xeon).", "Our DFT code, r²SCAN+SOC single point with band energies, 2 runs (18 atoms, 75 k-points, bands at 10 k-points, with a search for the band edges over many further k-points): 2.1 to 3.0 min each on 4 vCPUs (Intel Xeon).", "Together these used 69 vCPU-minutes and 3 s of an H100."]}}